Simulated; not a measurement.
{"formula": "ZrPd4Sb", "space_group": "Cmmm", "property": "plasma frequency and Fermi velocity", "method": {"name": "r²SCAN", "program": "The DFT code and BoltzTraP2 26.3.1", "known_error": "In our tests on 28 metals, its plasma frequencies missed the measured ones by 13% in the median and were mostly too high, most of all in the magnets Fe and FeSn, at 1.7 and 2.6 times the measured."}, "notes": ["BoltzTraP2 interpolated the bands from 323 irreducible k-points. The sums over the Fermi surface are at 300 K, without spin–orbit coupling. The plasma frequency is Drude's, unscreened. All electrons are taken to have one mean free path λ, which isn't calculated. Correlations that make electrons heavier are left out."], "structure": {"cell": {"a": 4.823, "b": 8.677, "c": 4.815}, "sites": [["Zr", "2a", 0, 0, 0], ["Pd", "4i", 0, 0.3364, 0], ["Pd", "4j", 0, 0.1642, 0.5], ["Sb", "2c", 0.5, 0, 0.5]], "relaxed_in": "r²SCAN", "starting_structure": "a calculated one from the Alexandria database"}, "values": {"plasma_frequency_eV": 4.45, "rms_fermi_velocity_1e5_m_per_s": 5.83, "resistivity_times_mean_free_path_1e-16_ohm_m2": 15.5, "lowest_plasma_frequency_eV": 3.95, "highest_plasma_frequency_eV": 4.83, "resistivity_times_mean_free_path_along_best_axis_1e-16_ohm_m2": 13.5, "resistivity_times_mean_free_path_along_worst_axis_1e-16_ohm_m2": 20.0}, "ground_state": {"method": "r²SCAN", "program": "dft", "energy_above_hull_meV_per_atom": 56, "magnetic_order": "none"}, "notes_on_the_results": {"notes": ["The plasma frequency is 4.83 eV along c, 4.52 along a and 3.95 along b, with a root mean square of 4.45. On their own k-mesh, these sums have 0.37 states per eV and atom at the Fermi level.", "The resistivity times λ is 13.5 × 10⁻¹⁶ Ω m² along c, 14.2 along a and 20.0 along b, with a harmonic mean of 15.5."]}, "run_times": {"this_property": ["r²SCAN single point with band energies (6 atoms, 448 k-points, bands at 138 k-points): 18 s on 4 vCPUs (Intel Xeon).", "r²SCAN single point with band energies, 2 runs (6 atoms, 448 k-points): 9 s (bands at 323 k-points) and 19 s (bands at 320 k-points) on 16 vCPUs (Intel Xeon).", "BoltzTraP2, band interpolation and Boltzmann transport, 2 runs (6 atoms, 3 bands): 6 s (138 irreducible k-points) and 6 s (323 irreducible k-points) on 4 vCPUs (AMD EPYC).", "Together these used 9.5 vCPU-minutes."]}}